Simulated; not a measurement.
{"formula": "Mg2CrI6", "space_group": "C2/m", "property": "effective masses", "method": {"name": "r²SCAN+U+rVV10 without spin–orbit coupling or phonons, as the bare bands' conductivity masses, averaged over each edge's carriers at 300 K", "program": "The DFT code and BoltzTraP2 26.3.1", "known_error": "We have no test on magnets, whose masses depend strongly on the functional and the U."}, "notes": ["The layers lie in the ab plane.", "A carrier's mass is the harmonic mean over directions.", "The distance to the next band is the least at one k-point, among the states within 0.1 eV of the edge.", "The moments are held in their order, which a real crystal may have lost at 300 K. Another order, even of nearly the same energy, can halve or double a heavy mass.", "Values are capped at 50 mₑ. A heavier mass is only rough, and the interpolation's noise can make it far too light.", "These masses can depend strongly on the U, and with the same U two codes differed by a quarter in one of our tests. Real carriers in such a crystal may hop as small polarons, which are left out.", "The remaining notes are on the crystal's structure and ground state.", "In our tests on five chlorides and bromides, the gap in r²SCAN with a U was up to 1.5 eV too narrow.", "r²SCAN+U+rVV10 can choose the wrong magnetic order, or give one to a crystal that really has none."], "caution": "Some of these results are doubtful; see the notes after them.", "values": {"electron_mass_mₑ": 2.3, "electron_masses_by_direction_mₑ": {"along b": 0.79, "along a": 24, "normal to the ab plane": "over 50"}, "electron_mass_within_layers_mₑ": 1.5, "electron_density_of_states_mass_mₑ": 6.1, "effective_density_of_conduction_states_at_300_K_per_cm3": 3.8e+20, "distance_to_the_next_conduction_band_of_its_spin_eV": 2.07, "hole_mass_mₑ": 2.3, "hole_masses_by_direction_mₑ": {"along a": 0.94, "along b": 4.3, "normal to the ab plane": "over 50"}, "hole_mass_within_layers_mₑ": 1.6, "hole_density_of_states_mass_mₑ": 2.5, "effective_density_of_valence_states_at_300_K_per_cm3": 1e+20, "distance_to_the_next_valence_band_of_its_spin_eV": 0.75}, "structure": {"cell": {"a": 7.288, "b": 4.072, "c": 20.638, "beta": 92}, "sites": [["Mg", "4i", 0.3455, 0, 0.6676], ["Cr", "2a", 0, 0, 0], ["I", "4i", 0.0206, 0, 0.7488], ["I", "4i", 0.3298, 0, 0.4136], ["I", "4i", 0.3632, 0, 0.92]], "relaxed_in": "r²SCAN+U+rVV10 (U = 1 eV on Cr)", "starting_structure": "a calculated one, made by putting other elements into a structure from the Materials Project or the Crystallography Open Database and relaxing it with the learned potential PET-OMat"}, "ground_state": {"method": "r²SCAN+U+rVV10", "program": "dft", "energy_above_hull_meV_per_atom": 5, "magnetic_order": "antiferromagnetic"}, "notes_on_the_results": {"notes": ["Electrons: 0.79 mₑ along b, 24.1 along a and 2700 normal to the ab plane, with a harmonic mean of 2.29. Within the layers the mass runs from 0.79 mₑ along b to 24.1 along a, with a harmonic mean of 1.53. Their density-of-states mass, with all bands and valleys, is 6.08 mₑ. At the edge's own wavevector, the next band of its spin lies 2.33 eV higher. Among the states within 0.1 eV of the edge, that vertical distance falls to about 2.07 eV.", "Holes: 0.94 mₑ along a, 4.34 along b and 3700 normal to the ab plane, with a harmonic mean of 2.32. Within the layers the mass runs from 0.94 mₑ along a to 4.34 along b, with a harmonic mean of 1.55. Their density-of-states mass, with all bands and valleys, is 2.52 mₑ. At the edge's own wavevector, the next band of its spin lies 0.98 eV lower. Among the states within 0.1 eV of the edge, that vertical distance falls to about 0.75 eV.", "The gap of these bands, 1.05 eV, is well under HSE06's, 2.35, but HSE06 can overstate the gaps of such compounds, so either may be the nearer.", "The magnetic cell is twice as large as the crystal's primitive cell. That folds the bands, so the next band can be the same one, brought from another wavevector."]}, "run_times": {"this_property": ["r²SCAN+U+rVV10 single point with band energies, 6 runs (18 atoms, 80 k-points, spin-polarised): from 15 s (bands at 1 k-point) to 4.1 min (bands at 320 k-points) on 16 vCPUs, summing to 11 min.", "BoltzTraP2, band interpolation and Boltzmann transport (18 atoms, 4 bands, 453 irreducible k-points): 2 s on 4 vCPUs (AMD EPYC).", "Together these used 3.1 vCPU-hours."]}}